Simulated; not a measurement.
{"formula": "Sc6MgZr", "space_group": "P4/mmm", "property": "electric field gradients and quadrupole couplings", "method": {"name": "r²SCAN", "program": "dft", "known_error": "In our tests on 74 crystals, none a known magnet or with a U, 83 quadrupole couplings lay typically 10% from the measured ones, but small ones can be far off, and in four salts with nearly degenerate d orbitals Fe's Mössbauer splittings were mostly 1.6 to 3 times too large."}, "notes": ["The gradients are for atoms at rest. Vzz is the tensor's principal value of largest size. A coupling is the size of eQVzz/h, for the isotope's tabulated quadrupole moment Q (Stone, IAEA, INDC(NDS)-0833, 2021). A site's number counts its element's sites in the structure's order.", "The gradients are those of the magnetic state, whose order, uneven filling of the orbitals or slight distortion can give a site a gradient or an asymmetry that the structure's symmetry forbids. Where it makes a site's atoms differ, the largest is given. An NQR line leaves out the hyperfine field of that order, which would split it."], "caution": "Some of these results are doubtful; see the notes after them.", "structure": {"cell": {"a": 4.635, "c": 9.108}, "sites": [["Sc", "1a", 0, 0, 0], ["Sc", "1b", 0, 0, 0.5], ["Sc", "4i", 0, 0.5, 0.2551], ["Mg", "1c", 0.5, 0.5, 0], ["Zr", "1d", 0.5, 0.5, 0.5]], "relaxed_in": "r²SCAN", "starting_structure": "a calculated one from the Alexandria database"}, "values": {"sites": {"Sc1": {"Vzz_1e21_V_per_m2": -0.57, "asymmetry": 0.0, "Vzz_axis": "along c", "isotope": "45Sc", "quadrupole_coupling_size_MHz": 3.03, "highest_NQR_line_MHz": 0.649}, "Sc2": {"Vzz_1e21_V_per_m2": 1.58, "asymmetry": 0.0, "Vzz_axis": "along c", "isotope": "45Sc", "quadrupole_coupling_size_MHz": 8.39, "highest_NQR_line_MHz": 1.8}, "Sc3": {"Vzz_1e21_V_per_m2": 0.13, "asymmetry": 0.96, "Vzz_axis": "along c", "isotope": "45Sc", "quadrupole_coupling_size_MHz": 0.694, "highest_NQR_line_MHz": 0.134}, "Mg": {"Vzz_1e21_V_per_m2": 0.49, "asymmetry": 0.0, "isotope": "25Mg", "quadrupole_coupling_size_MHz": 2.37, "highest_NQR_line_MHz": 0.711}, "Zr": {"Vzz_1e21_V_per_m2": 1.63, "asymmetry": 0.0, "isotope": "91Zr", "quadrupole_coupling_size_MHz": 6.93, "highest_NQR_line_MHz": 2.08}}}, "ground_state": {"method": "r²SCAN", "program": "dft", "energy_above_hull_meV_per_atom": 62, "magnetic_order": "antiferromagnetic", "kind_of_order_is_decided_in_this_method": false}, "notes_on_the_results": {"notes": ["At Mg and Zr, a coarser mesh of k-points may change the gradient by up to a quarter, or by 0.04 × 10²¹ V/m² where it is small.", "Where the asymmetry is near 1, Vzz's sign and axis say little.", "The remaining notes are on the crystal's structure and ground state.", "The magnetic order is undecided, since the lowest states are too close to rank with confidence. DFT often gives a metal weak moments that the real one lacks, so this one's may not be real."]}, "run_times": {"this_property": ["r²SCAN single point with electric field gradients, 2 runs (16 atoms, spin-polarised): 6.9 min (256 k-points) and 12 min (484 k-points) on 16 vCPUs (AMD EPYC)."]}}